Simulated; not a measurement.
{"step": "Mo(NH2)Br4* → Mo(NH2)Br3* + Br*", "face": "β-Mo₂N(001)", "about": "Part of a network of reactions for the thermal atomic layer deposition of Mo2N on itself. The slab was cut from the crystal at rev-vdW-DF2's lattice (a = 4.244, c = 7.987 Å), and is 10.3 Å thick, with its lowest 67% of atoms held and Mo and N outermost. In rev-vdW-DF2 it had the lowest surface energy of 12 endings with the film's own formula, of 8 low-index faces that aren't polar, each in its smallest cell. In rev-vdW-DF2's tests of this slab with Cl, CO and an adatom, a finer k-mesh than the energies' moved an energy of adsorption by up to 0.03 eV (1.3%), a wider cell (where the site was the same) by 0.01 eV (0.4%), and more held layers by 0.01 eV (0.6%), where the percentages are of those energies' mean size. In rev-vdW-DF2 3.5% of the bulk crystal's phonon modes are imaginary, down to 125i cm⁻¹, so it may distort, though this slab didn't. By that functional's static energies this ending would take up more N wherever the film is stable, so a lone fragment here binds to a face that would probably be partly covered. Vibrations are taken on a rigid slab, so by the reduced mass the stretch of a bond to one of its N, other than H's, can be a quarter or more too low. The film is taken to be this form of the crystal, though it may grow in another, or be amorphous.", "method": "Plane-wave PAW DFT in our DFT code. rev-vdW-DF2 made the structures and vibrations, from starts that learned potentials proposed, and r²SCAN+rVV10, optB88-vdW and RPBE are single points on those structures. optB88-vdW is close kin to rev-vdW-DF2, so their agreement shows little, and RPBE has no dispersion, so it binds large fragments too weakly. A star marks what is adsorbed. Each fragment is alone in its cell on a clean face, where a film that grows is crowded and rough. Energies are electronic, with no zero-point energy unless they say so. The slab is Mo72N36, with its lowest 72 atoms held, in a cell of 1.08 nm² by 27.5 Å, with a dipole correction. Its k-mesh is 2×2 shifted for structures and 3×3 shifted for energies, which are extrapolated from a Gaussian smearing of 0.2 eV. Each energy had a search for lower electronic states. rev-vdW-DF2's also tested for a magnet, and the other methods have spin only where it found one. Wavenumbers are with the slab held still, so by the reduced mass the stretch of a bond to one of its atoms is too low, by up to about half where that atom is much the lighter. Reactants and products are each at their lowest found, and apart, from runs that aren't among those timed here. Atoms count as bonded within 1.22 times the sum of their covalent radii plus 0.1 Å, and hollows of different stacking aren't told apart.", "search": "The learned potential PET-MAD began 18 scans and 40 guesses with the bonds half made, and refined the lowest, which it also tried at 24 other places. Another learned potential climbed from 32 copies of the lowest tops. DFT tried 4 of the lowest paths, and a lower one may exist. Moves between sites and conformers are taken to be faster than the step. One calculator jumped between all these structures, which is the likely cause of any warning on its trajectory's energy.", "known_errors": ["Against 15 barriers of small molecules on Ru, Rh, Ir and NiAl, derived from measurements (three are those of functionals that match molecular beams, one of them RPBE), the mean absolute error was 0.41 eV (46% of the mean size) in rev-vdW-DF2, 0.50 (55%) in r²SCAN+rVV10, 0.35 (39%) in optB88-vdW and 0.16 (18%) in RPBE. On average rev-vdW-DF2 put the 7 from the gas 0.56 eV (77%) too low, the 5 splittings on the surface 0.29 eV (31%) too low and the 3 recombinations 0.28 eV (22%) too high. In rev-vdW-DF2, 29 differences between them of over 0.2 eV (0.87 on average) were 58% off, and 86% had the right sign. So rev-vdW-DF2 missed our pass mark (0.2 eV and 25%, with differences under 50% off and 85% right in sign). RPBE met it. Trends between faces are barely tested. No measured case had a halogen, a precursor or a large ligand, or was on Mo or a silicide.", "In all 26 whole reactions that were checked against tabulated enthalpies (of metal halides, carbonyls and RuO₄), all four methods put the way from the gaseous precursor to the film too far uphill, by a mean 1.6 to 1.9 eV a molecule (47% to 57% of the mean size). Their spread doesn't show this error, and how it's shared among the steps is unknown.", "A random 162 steps were searched again on PET-MAD alone, about three times as hard and from another seed. In rev-vdW-DF2 its top was over 0.1 eV lower (about 14% of a typical barrier) in 24, and that much higher in 11. Only 10 of the lower ones were converged saddles that lead to the products, and those were at most 0.5 eV lower.", "As a test of the program alone, VASP made r²SCAN+rVV10 single points on the same structures for 1099 steps of smaller fragments without spin. Its barriers differed from our DFT code's by a mean 0.004 eV (0.6% of their mean size), and by at most 0.03."], "outcome": "The top is a saddle that was converged on DFT's forces, with a negative curvature along its mode. DFT relaxations from its two sides gave the structures before and after it. Those could stop at 0.05 eV/Å, so either may be a shelf and no true minimum.", "top_above_the_reactants_eV": {"rev-vdW-DF2": 0.11, "r²SCAN+rVV10": 0.11, "optB88-vdW": 0.1, "RPBE": 0.15, "range": "0.05 eV, 43% of their mean size (0.01 eV without RPBE)"}, "reaction_energy_eV": {"rev-vdW-DF2": -0.92, "r²SCAN+rVV10": -0.99, "optB88-vdW": -0.89, "RPBE": -0.66, "range": "0.33 eV, 38% of their mean size (0.10 eV without RPBE)", "signs": "agree"}, "rates": {"about": "By transition-state theory, at kT/h over the highest in free energy of the top and the two sides, with no tunnelling, diffusion or count of equivalent paths. Where two fragments meet, a constant is per site, and is to be multiplied by both coverages. The adsorbate's atoms vibrate harmonically on a rigid slab, with imaginary modes and those under 50 cm⁻¹ raised to that, which understates the entropy of what is loosely bound.", "°C": [200, 300, 400], "forward": {"rev-vdW-DF2_zero_point_change_to_the_top_eV": -0.01, "rev-vdW-DF2_prefactor_over_the_top_at_300_°C_per_s": "4.1e+12", "log10_rate_constant_per_s": {"rev-vdW-DF2": [11.5, 11.7, 11.9], "r²SCAN+rVV10": [11.5, 11.7, 11.9], "optB88-vdW": [11.7, 11.9, 12.0], "RPBE": [11.1, 11.4, 11.6], "range": [0.6, 0.5, 0.4], "range_without_RPBE": [0.2, 0.2, 0.1]}}, "backward": {"rev-vdW-DF2_zero_point_change_to_the_top_eV": 0.01, "rev-vdW-DF2_prefactor_over_the_top_at_300_°C_per_s": "1.1e+12", "log10_rate_constant_per_s": {"rev-vdW-DF2": [1.0, 2.9, 4.3], "r²SCAN+rVV10": [0.3, 2.3, 3.7], "optB88-vdW": [1.5, 3.3, 4.6], "RPBE": [3.3, 4.8, 5.9], "range": [3.0, 2.5, 2.2], "range_without_RPBE": [1.2, 1.0, 0.9]}}}, "in_rev-vdW-DF2": {"apart": {"Mo(NH2)Br4*": "Mo to 4 Mo; Br to 1 Mo (×3); N to 1 Mo", "Mo(NH2)Br3*": "Mo to 4 Mo; Br to 1 Mo (×3); N to 1 Mo", "Br*": "Br to 4 Mo"}, "along_the_path": {"before": {"eV_against_the_top_on_the_structures_mesh": -0.11, "parting_Mo1–Br5_Å": 2.65, "bonded": "Mo to 4 Mo; Br to 1 Mo (×3); N to 1 Mo"}, "top": {"eV_against_the_top_on_the_structures_mesh": 0.0, "parting_Mo1–Br5_Å": 3.04, "bonded": "Mo to 4 Mo; Br to 1 Mo (×2); Br to 2 Mo; N to 1 Mo"}, "after": {"eV_against_the_top_on_the_structures_mesh": -0.36, "parting_Mo1–Br5_Å": 4.28, "bonded": "Mo to 4 Mo; Br to 1 Mo (×2); Br to 3 Mo; N to 1 Mo"}}, "at_the_top": {"bonds_to_the_slab_Å": {"Mo1–Mo(s)": [2.88, 2.89, 2.99, 3.06], "Br2–Mo(s)": [2.57], "Br4–Mo(s)": [2.57], "Br5–Mo(s)": [2.61, 2.95], "N6–Mo(s)": [2.13]}, "own_bonds_Å": {"Mo1–Br2": 2.61, "Mo1–Br3": 2.55, "Mo1–Br4": 2.61, "Mo1–Br5": 3.04, "Mo1–N6": 2.09, "N6–H7": 1.03, "N6–H8": 1.03}, "bader_charge_e": -1.25, "bader_charges_e": {"Mo1": 1.05, "Br2": -0.46, "Br3": -0.5, "Br4": -0.46, "Br5": -0.49, "N6": -1.13, "H7": 0.37, "H8": 0.37}, "work_function_eV": {"clean": 4.15, "with_it": 5.07}, "d_band_centre_of_the_bonded_atoms_when_clean_eV": -0.31, "moment_of_the_cell_μB": 0.7, "largest_move_of_a_slab_atom_Å": 0.27, "wavenumbers_cm-1": "33i 41 51 57 67 70 103 108 124 130 160 166 179 212 223 238 443 504 626 787 815 1492 3318 3396", "structure_Å": "Mo1 0.00 0.00 1.86; Br2 -1.87 1.78 2.26; Br3 0.14 0.17 4.40; Br4 1.80 -1.83 2.32; Br5 1.91 2.37 2.00; N6 -1.42 -1.53 1.92; H7 -1.07 -2.38 2.39; H8 -2.28 -1.24 2.39; Mo(s) -1.53 -1.65 -0.21; Mo(s) 1.39 1.27 -0.31; Mo(s) -1.58 1.21 -0.23; Mo(s) 1.38 -1.66 -0.21; Mo(s) 1.49 4.23 -0.25"}}, "doubts": ["Some of these results are doubtful; see the notes after them."], "notes_on_the_results": {"doubts": ["Mo(NH2)Br4* has a moment in r²SCAN+rVV10 that differs from rev-vdW-DF2's by over 2 μB, so that energy may include the slab's own magnetism.", "Mo(NH2)Br3* has a moment in r²SCAN+rVV10 that differs from rev-vdW-DF2's by over 2 μB, so that energy may include the slab's own magnetism.", "The top has a moment in r²SCAN+rVV10 that differs from rev-vdW-DF2's by over 2 μB, so that energy may include the slab's own magnetism."]}, "run_times": ["a search for a fragment's poses with the learned potential PET-MAD (116 atoms): 694 s on 16 vCPUs (AMD EPYC).", "a search for a step's saddles with the learned potential PET-MAD (116 atoms): 978 s on 16 vCPUs (AMD EPYC).", "rev-vdW-DF2 search for a saddle and its ends in our DFT code, with the learned potential PET-MAD choosing the steps, 2 runs (116 atoms): 1,900 to 6,408 s each on 16 vCPUs (AMD EPYC, Intel Xeon).", "rev-vdW-DF2 relaxation of a slab in our DFT code (108 atoms): 56 s on 16 vCPUs (AMD EPYC).", "rev-vdW-DF2 single point on a slab in our DFT code, with a search for lower electronic states, 2 runs (108 atoms): 31 to 1,487 s each on 16 vCPUs (AMD EPYC, Intel Xeon).", "r²SCAN+rVV10 single point on a slab in our DFT code, with a search for lower electronic states (108 atoms): 227 s on 16 vCPUs (AMD EPYC).", "optB88-vdW single point on a slab in our DFT code, with a search for lower electronic states (108 atoms): 95 s on 16 vCPUs (Intel Xeon).", "RPBE single point on a slab in our DFT code, with a search for lower electronic states (108 atoms): 122 s on 16 vCPUs (Intel Xeon).", "searches for saddles and their ends with a learned potential, and not DFT (116 atoms): 19 s on one shared H100.", "rev-vdW-DF2 single point on a slab in our DFT code, with a search for lower electronic states (116 atoms): 207 s on 32 vCPUs (AMD EPYC).", "r²SCAN+rVV10 single point on a slab in our DFT code, with a search for lower electronic states (116 atoms): 543 s on 32 vCPUs (AMD EPYC).", "optB88-vdW single point on a slab in our DFT code, with a search for lower electronic states (116 atoms): 719 s on 32 vCPUs (Intel Xeon).", "RPBE single point on a slab in our DFT code, with a search for lower electronic states (116 atoms): 224 s on 32 vCPUs (AMD EPYC).", "rev-vdW-DF2 force constants of an adsorbate by finite differences in our DFT code, 2 runs (116 atoms): 886 to 1,084 s each on 16 vCPUs (AMD EPYC, Intel Xeon)."]}